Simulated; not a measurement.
{"formula": "RaBeH4", "space_group": "Ama2", "property": "relaxed structure and formation energy", "method": {"name": "r²SCAN", "program": "dft", "known_error": "On compounds other than oxides and halides in our tests, it missed measured formation enthalpies by 0.06 eV per atom and volumes by 1.6% on average."}, "notes": ["The values with spin–orbit coupling rest on a further run, with no atom moved. All the others leave it out.", "The hull is built from a list of measured and predicted phases of these elements, in the same method. Most of those were relaxed by a learned potential and then loosely by DFT, which in a few left the potential's cell as it was.", "The formation energy leaves out zero-point energy, which matters with so much hydrogen.", "A label such as H1 counts that element's sites, in the structure's order.", "The formation energy is relative to bcc Ra, hcp Be and H₂ molecules.", "Nearly all the compounds of Ra from which the hull is built are copies of like elements' compounds, so a missing competing phase is likelier than usual.", "Radium has no stable isotope, so this crystal is radioactive.", "The gap in r²SCAN is typically 20 to 30% too narrow, by our tests."], "structure": {"cell": {"a": 8.824, "b": 8.693, "c": 4.543}, "sites": [["Ra", "4a", 0, 0, 0], ["Be", "4b", 0.25, 0.1391, 0.4625], ["H", "4b", 0.25, 0.1463, 0.1502], ["H", "4b", 0.25, 0.478, 1.0464], ["H", "8c", 0.1081, 0.2029, 0.5608]], "relaxed_in": "r²SCAN", "before_relaxation": {"source": "a guess, made by putting other elements into another crystal's structure, with its cell estimated from like compounds, by learned potentials and a fit to DFT's volumes", "space_group": "Ama2", "cell": {"a": 8.571, "b": 8.499, "c": 4.63}, "sites": [["Ra", "4a", 0, 0, 0], ["Be", "4b", 0.25, 0.1591, 0.4455], ["H", "4b", 0.25, 0.2235, 0.1619], ["H", "4b", 0.25, 0.4911, 0.9298], ["H", "8c", 0.1113, 0.2046, 0.589]]}}, "values": {"formation_energy_eV_per_atom": -0.419, "energy_above_hull_meV_per_atom": 0, "cohesive_energy_eV_per_atom": 2.85, "band_gap_eV": 4.09, "gap_is_direct": false, "least_direct_gap_eV": 4.16, "density_g_per_cm3": 4.56, "volume_Å3_per_atom": 14.52, "magnetic_order": "none", "formation_energy_with_spin_orbit_eV_per_atom": -0.418, "band_gap_with_spin_orbit_eV": 4.06, "least_direct_gap_with_spin_orbit_eV": 4.13, "dimensions_of_bonding": 3, "is_polar": true, "nearest_neighbours_Å": {"Be–H": 1.42, "Ra–H": 2.64}, "neighbours": {"Ra": "12 H at 2.64 to 3.33 Å and 2 Be at 3.28 Å (Be–Ra–Be 100°) [distorted RaH₁₂ cuboctahedron]", "Be": "4 H (1 at 1.42, 2 at 1.44 and 1 at 1.45 Å) [BeH₄ tetrahedron, angles 107 to 121°]", "H1": "1 Be at 1.42 Å and 2 Ra at 2.64 Å", "H2": "1 Be at 1.45 Å and 4 Ra (2 at 3.02 and 2 at 3.33 Å)", "H3": "1 Be at 1.44 Å and 3 Ra (1 at 2.77, 1 at 2.83 and 1 at 3.24 Å)"}, "lowest_mixture_of_other_formulas": [{"formula": "RaBe2H6", "space_group": "C2/c", "share_of_atoms": 0.75, "formation_energy_eV_per_atom": -0.314, "structure_is_by_analogy": true}, {"formula": "RaH2", "space_group": "Pnma", "share_of_atoms": 0.25, "formation_energy_eV_per_atom": -0.536, "structure_is_by_analogy": true}], "energy_above_that_mixture_meV_per_atom": -49}, "notes_on_the_results": {"notes": ["DFT reaches this structure both by itself and after a learned potential has taken the relaxation's first steps. No distortion of lower symmetry was looked for, except any that an order of spins or orbitals brings, so the crystal may be unstable against one.", "Through its 12 H, Ra shares faces with 4 Ra and 2 Be, edges with 4 Ra and 2 Be, and corners with 4 Ra and 2 Be. Through its 4 H, Be shares faces with 2 Ra, edges with 2 Ra, and corners with 2 Ra.", "Another structure of this formula, one built by analogy with a form of BaBeH₄, in space group Ama2 too, is level with the crystal, and has nearly the same volume.", "No moments survive from a start with parallel spins.", "The band gap is indirect, from a point near k = (0, 1, 0.26) to the zone-boundary point k = (0, 0.5, 0.5). The least direct gap lies at the zone-boundary point k = (0, 0.5, 0.5). Here k is in the reciprocal axes of the conventional cell."]}, "run_times": {"relaxation_and_ground_state": ["The learned potential PET-MAD, first guess at the structure, which DFT may not use (12 atoms): 23 s on 4 vCPUs (Intel Xeon).", "r²SCAN single point, 4 runs (12 atoms): from 7 s (48 k-points) to 44 s (75 k-points, spin-polarised) on 4 vCPUs (Intel Xeon), summing to 1.8 min.", "r²SCAN relaxation, 2 runs (12 atoms): 65 s (48 k-points, 10 steps) and 76 s (72 k-points, 9 steps) on 4 vCPUs (Intel Xeon).", "r²SCAN single point with band energies, 3 runs (12 atoms, 48 k-points): from 10 s (bands at 10 k-points) to 18 s (bands at 76 k-points) on 4 vCPUs (Intel Xeon), summing to 39 s.", "r²SCAN+SOC single point with band energies (12 atoms, 48 k-points, bands at 12 k-points): 14 s on 16 vCPUs (Intel Xeon).", "Together these used 25 vCPU-minutes."]}}